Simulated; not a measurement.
{"property": "how strain changes a hop's barrier", "host": "zinc-blende GaAs", "formula": "GaAs", "defect": "Te on a site of As paired with a vacancy of As", "symbol": "Te_As–v_As", "method": "Plane-wave PAW DFT, in a supercell of 256 sites with one k-point away from Γ, Gaussian smearing of 0.01 eV and no symmetry, at 0 K and without vibrations, dispersion or spin–orbit coupling. The starts are the lowest form and the highest saddle of the lowest path for long-range travel that a search with elastic bands had found in r²SCAN, without strain and with an older build. That path keeps the vacancy within 5.6 Å of the guest. r²SCAN relaxed the atoms to 0.005 eV/Å without strain, and to 0.01 at each strain of the series. The saddle, to twice those forces, came from a minimum-mode search that tested its curvature and order once but not its ends, and was mostly followed by relaxations across that mode and our own Newton steps along it. HSE06 and PBEsol each moved the atoms again, without strain. Each method has its own lattice and elastic constants, and its cutoff's middle is 450 eV in r²SCAN, 390 eV in HSE06 and 390 eV in PBEsol. Each relaxed cell was searched for lower electronic states. A strained one starts from the unstrained structure and magnetic order, so another form may come lower under strain. Dipoles come from the stress less the perfect supercell's, averaged over the defect's own symmetry. Charged formation energies have Kumagai and Oba's correction, with r²SCAN's static permittivity and its slope in the strain. Their dipoles take the band edge's own slope, in place of the program's estimated offset. A barrier is a plain difference of energies.", "known_error": "This kind missed its check against measurements. The main methods missed five measured migration volumes, all small, by 93% of their mean size on average. Only one was in a host with a gap, germanium, where r²SCAN has the right sign but over twice the size. No saddle's anisotropy was checked. A migration volume can depend on the supercell's size, mostly in oxides and Ge. In r²SCAN a larger supercell changed 13 of 77 migration volumes by over 10% and 0.5 Å³, with a median of 19% among those. Ten of them were among the 32 in oxides, and two among the five in Ge.", "definitions": "Strain and stress are positive in tension. The conventional cell's a lies along x and its b in the plane of x and y, and tensors are listed as xx, yy, zz, yz, xz and xy. The elastic dipole is minus the formation energy's slope in the strain, with the atoms' chemical potentials fixed. The relaxation volume is that energy's slope in the pressure, where 1 Å³ is 6.24 meV/GPa. It's the crystal's change of volume at a fixed number of sites. An atom's listed neighbours are only its nearest, and may leave out bonds that are over about a tenth longer. So these volumes and the series leave out the new site that a vacancy's atom may take elsewhere, which its formation volume and enthalpy would include. A charged defect's values depend on where its electrons go, and have the Fermi level tied to the valence band's top unless they name the conduction band. Where a strain splits either edge, dipoles and slopes take its mean. The barrier is the saddle's energy over the lowest form's, which needn't lie beside it, and leaves out the defect's formation. The migration dipole is the saddle's less the mean over the lowest form's orientations, and a positive migration volume means that pressure raises the barrier. Under biaxial strain the crystal is a film on the named plane with a free face, and under uniaxial stress a bar along the named direction with free sides, both by linear elasticity. Slopes are for the printed orientation under each equivalent plane or direction. The series takes at each sign the one that lowers the energy most, as if the defect could turn, and does so for the form and the saddle separately, so it gives the easiest copy of this hop, which needn't be enough for long-range travel. The barrier's slopes hold only while a strain splits the lowest form's orientations by less than kT.", "notes": ["Another saddle on the path lay within 0.15 eV of this one, and could become the highest under strain.", "This charge needn't be the stable one at a given Fermi level."], "host_crystal": {"space_group": "F-43m", "a_b_c_Å": {"r²SCAN": [5.668, 5.668, 5.668], "HSE06": [5.684, 5.684, 5.684], "PBEsol": [5.659, 5.659, 5.659]}, "volume_per_atom_Å3": {"r²SCAN": 22.76, "HSE06": 22.95, "PBEsol": 22.66}, "bulk_modulus_GPa": {"r²SCAN": 72, "HSE06": 72, "PBEsol": 69}, "elastic_constants_in_r²SCAN_GPa": {"C11": 117, "C12": 50, "C44": 60}, "band_gap_eV": {"r²SCAN": 0.96, "HSE06": 1.28, "PBEsol": 0.43}, "gap_under_pressure_meV_per_GPa": {"r²SCAN": 110.7, "HSE06": 117.0, "PBEsol": 107.0}}, "lowest_form": {"charge": -2, "net_spin_μB": 0, "structure_in_r²SCAN": {"point_group_within_0.04_Å": "m", "in_words": "One Te has 3 Ga at 2.64 to 2.66 Å, and lies 0.26 Å from a site of As, which in the perfect crystal has 4 neighbours at a mean 2.45 Å. One Ga has 3 Ga at 2.39 Å, and lies on a site of As, which in the perfect crystal has 4 neighbours at a mean 2.45 Å. A site of Ga, which in the perfect crystal has 4 neighbours at a mean 2.45 Å, is empty, with 2 As at 2.20 Å, 1 Te at 2.20 Å and 1 Ga at 2.58 Å from its middle.", "nearest_atoms_Å": ["Te 1.33 -1.33 0.40", "Ga -1.41 1.41 0.54", "As -1.25 -1.32 -2.18", "As 1.32 1.25 -2.18", "Ga -2.69 2.69 -1.03", "Ga -2.69 -0.17 1.81", "Ga 0.17 2.69 1.81", "Ga 3.00 -0.03 1.97", "Ga 0.03 -3.00 1.97", "Ga 2.94 -2.94 -0.98"]}, "Bader_charges_and_volumes_in_r²SCAN": "Te -0.49 e and 37.5 Å³; Ga +0.14 e and 23.8 Å³; the perfect host's As -0.77 e and 28.9 Å³; the perfect host's Ga +0.77 e and 16.6 Å³", "elastic_dipole_eV": {"r²SCAN": [0.4, 0.4, 0.1, -3.5, 3.5, 4.4], "HSE06": [0.6, 0.6, 0.2, -3.5, 3.5, 4.3], "PBEsol": [-2.0, -2.0, -2.3, -3.8, 3.8, 4.2]}, "relaxation_volume_Å3": {"r²SCAN": 0.7, "HSE06": 1.0, "PBEsol": -4.8}, "relaxation_volume_with_the_Fermi_level_at_the_conduction_band_Å3": {"r²SCAN": -34.8, "HSE06": -36.5, "PBEsol": -39.0}}, "saddle": {"charge": -2, "net_spin_μB": 0, "structure_in_r²SCAN": {"point_group_within_0.04_Å": "1", "in_words": "One Te has 3 Ga at 2.63 to 2.66 Å and 1 Ga at 3.13 Å, and lies on a site of As, which in the perfect crystal has 4 neighbours at a mean 2.45 Å. One Ga lies between the sites, with 1 As at 2.34 Å, 1 Ga at 2.49 Å and 1 As at 2.53 Å. One As lies between the sites, with 1 Ga at 2.34 Å, 2 Ga at 2.56 to 2.61 Å and 2 Ga at 2.79 to 2.80 Å. A site of Ga, which in the perfect crystal has 4 neighbours at a mean 2.45 Å, is empty, with 1 Te at 2.34 Å and 1 As at 2.44 Å from its middle. A site of As, which in the perfect crystal has 4 neighbours at a mean 2.45 Å, is empty, with 1 Ga at 1.70 Å, 1 Ga at 2.10 Å and 1 Ga at 2.27 Å from its middle. A site of As, which in the perfect crystal has 4 neighbours at a mean 2.45 Å, is empty, with 3 Ga at 2.27 to 2.47 Å from its middle. The host's other largest moves are Ga by 0.79 Å, Ga by 0.37 Å, Ga by 0.36 Å and As by 0.34 Å.", "nearest_atoms_Å": ["Ga -1.31 -0.40 0.28", "As 0.11 1.40 -0.20", "Te 1.29 -1.99 1.00", "Ga 2.36 -0.04 -2.88", "Ga 0.09 1.96 -2.95", "Ga -2.58 2.11 -0.41", "Ga 2.65 2.02 -0.34", "Ga -2.74 -0.77 2.28", "As -1.56 -2.00 -1.67", "Ga 0.15 2.32 2.18", "Ga -0.09 -3.58 2.58", "Ga 2.92 -3.50 -0.45", "Ga 2.90 -0.56 2.56", "As 1.61 3.88 1.05"]}, "Bader_charges_and_volumes_in_r²SCAN": "Te -0.55 e and 37.2 Å³; Ga +0.43 e and 18.8 Å³; As -0.59 e and 25.1 Å³", "elastic_dipole_eV": {"r²SCAN": [-3.1, 0.9, -9.0, -5.3, 8.7, 8.0], "HSE06": [-3.4, 0.6, -9.3, -5.3, 8.7, 7.9], "PBEsol": [-5.2, -1.8, -10.6, -4.6, 7.8, 7.1]}, "relaxation_volume_Å3": {"r²SCAN": -8.3, "HSE06": -8.9, "PBEsol": -13.5}, "relaxation_volume_with_the_Fermi_level_at_the_conduction_band_Å3": {"r²SCAN": -43.8, "HSE06": -46.4, "PBEsol": -47.8}}, "hop": {"largest_moves_between_its_ends": "As by (-1.7, 0.7, 1.7) Å, Ga by (0.4, -1.7, -0.7) Å and Ga by (-0.5, 1.1, 0.4) Å", "barrier_eV": {"r²SCAN": 3.22, "HSE06": 3.18, "PBEsol": 2.48}, "migration_dipole_eV": {"r²SCAN": [-3.4, 0.6, -9.3, -5.3, 8.7, 8.0], "HSE06": [-3.9, 0.2, -9.7, -5.3, 8.7, 7.9], "PBEsol": [-3.1, 0.3, -8.5, -4.6, 7.8, 7.1]}, "migration_volume_Å3": {"r²SCAN": -8.9, "HSE06": -9.9, "PBEsol": -8.7}, "slopes_of_the_barrier": {"meV_per_%_of_biaxial_strain": {"(0 0 1)": {"r²SCAN": -52, "HSE06": -46, "PBEsol": -48}, "(0 1 0)": {"r²SCAN": 132, "HSE06": 138, "PBEsol": 118}, "(1 0 0)": {"r²SCAN": 59, "HSE06": 62, "PBEsol": 54}}, "meV_per_%_of_strain_under_uniaxial_stress": {"[1 1 0]": {"r²SCAN": -107, "HSE06": -103, "PBEsol": -96}, "[1 -1 0]": {"r²SCAN": 56, "HSE06": 58, "PBEsol": 49}, "[1 0 -1]": {"r²SCAN": 153, "HSE06": 156, "PBEsol": 138}, "[0 1 1]": {"r²SCAN": 83, "HSE06": 85, "PBEsol": 74}, "[0 1 -1]": {"r²SCAN": -26, "HSE06": -24, "PBEsol": -21}, "[1 0 1]": {"r²SCAN": -23, "HSE06": -21, "PBEsol": -22}}}, "classical_rates_with_an_assumed_prefactor_of_1e13_per_s": {"at_400_°C": {"log10_of_hops_per_s": {"r²SCAN": -11.1, "HSE06": -10.8, "PBEsol": -5.6}, "factor_at_1_GPa_of_pressure": {"r²SCAN": 2.6, "HSE06": 2.9, "PBEsol": 2.5}, "range_of_the_methods_in_decades": 5.5}}}, "agreement_of_the_methods": "Each of the defect's volumes and slopes has 3 methods. Of the 14 that aren't close to zero, they differ on the sign of 1 (the volume of the lowest form), and their range is a median 12% of the largest size.", "series_in_r²SCAN": {"hydrostatic_pressure": {"volume_change_%": [-1.5, 0.0, 1.5], "pressure_GPa": [1.13, 0.0, -1.05], "lowest_form": {"mean_distance_from_Te_to_its_3_nearest_Ga_Å": [2.637, 2.647, 2.657]}, "saddle": {"mean_distance_from_Te_to_its_3_nearest_Ga_Å": [2.636, 2.648, 2.659], "mean_distance_from_an_empty_site_of_As_to_its_neighbours_less_any_that_has_left_its_site_Å": [2.171, 2.195, 2.22]}, "barrier_eV": [3.159, 3.222, 3.28]}, "biaxial_strain_on_(0 0 1)_unless_another_is_named": {"strain_%": [-2.0, -1.0, 0.0, 1.0, 2.0], "stress_GPa": [-2.68, -1.29, 0.0, 1.2, 2.31], "volume_change_per_unit_strain": 1.15, "lowest_form": {"plane": ["(0 1 0)", "(0 1 0)", null, "(0 0 1)", "(0 0 1)"], "mean_distance_from_Te_to_its_3_nearest_Ga_Å": [2.629, 2.638, 2.647, 2.652, 2.659]}, "saddle": {"plane": ["(0 1 0)", "(0 1 0)", null, "(0 0 1)", "(0 0 1)"], "mean_distance_from_Te_to_its_3_nearest_Ga_Å": [2.636, 2.641, 2.648, 2.659, 2.678], "mean_distance_from_an_empty_site_of_As_to_its_neighbours_less_any_that_has_left_its_site_Å": [2.168, 2.181, 2.195, 2.216, 2.249]}, "barrier_eV": [2.963, 3.092, 3.222, 3.169, 3.094]}, "uniaxial_stress_along_[1 1 0]_unless_another_is_named": {"strain_%": [-1.0, 0.0, 1.0], "stress_GPa": [-1.26, 0.0, 1.19], "volume_change_per_unit_strain": 0.56, "lowest_form": {"direction": ["[1 -1 0]", null, "[1 1 0]"], "mean_distance_from_Te_to_its_3_nearest_Ga_Å": [2.649, 2.647, 2.653]}, "saddle": {"direction": ["[1 0 -1]", null, "[1 1 0]"], "mean_distance_from_Te_to_its_3_nearest_Ga_Å": [2.644, 2.648, 2.653], "mean_distance_from_an_empty_site_of_As_to_its_neighbours_less_any_that_has_left_its_site_Å": [2.189, 2.195, 2.205]}, "barrier_eV": [3.115, 3.222, 3.158]}}, "run_times": ["r²SCAN relaxation and search for lower states of the perfect supercell, in the DFT code (256 atoms): 281 s on 32 vCPUs (AMD EPYC).", "r²SCAN relaxation and search for lower states, in the DFT code (255 atoms): 580 s on 32 vCPUs (AMD EPYC 9755).", "r²SCAN relaxations and searches for lower states under strain of the perfect supercell, in the DFT code, 6 runs (256 atoms): 473 to 864 s each on 32 vCPUs (AMD EPYC).", "r²SCAN relaxations and searches for lower states under strain, in the DFT code (255 atoms): 4,367 s on 32 vCPUs (AMD EPYC 9755).", "r²SCAN saddle search and search for lower states, in the DFT code (255 atoms): 3,141 s on 32 vCPUs (AMD EPYC 9755).", "r²SCAN saddle searches and searches for lower states under strain, in the DFT code (255 atoms): 9,940 s on 32 vCPUs (AMD EPYC 9755).", "HSE06 relaxation and search for lower states of the perfect supercell, in the DFT code (256 atoms): 90 s on one H200.", "HSE06 relaxation and search for lower states, in the DFT code (255 atoms): 109 s on one H100.", "HSE06 saddle search and search for lower states, in the DFT code (255 atoms): 127 s on one H100.", "PBEsol relaxation and search for lower states of the perfect supercell, in the DFT code (256 atoms): 171 s on 32 vCPUs (AMD EPYC).", "PBEsol relaxation and search for lower states, in the DFT code (255 atoms): 437 s on 32 vCPUs (AMD EPYC 9755).", "PBEsol saddle search and search for lower states, in the DFT code (255 atoms): 646 s on 32 vCPUs (AMD EPYC 9755)."]}